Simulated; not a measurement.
{"formula": "Cs4Mg3CdF12", "space_group": "R-3m", "property": "band gap under pressure", "method": {"name": "r²SCAN, from cells of slightly less and more volume with the shape and atoms relaxed, at 0 K", "program": "dft", "known_error": "In our tests of r²SCAN on nine mostly stiff crystals without moments, the gap's dE/d ln V was on average 1.0 eV from the measured one and its dE/dP 7 meV per GPa, though a soft crystal's error per GPa can be many times that."}, "notes": ["The remaining notes are on the crystal's structure and ground state.", "The gap of a halide in r²SCAN is typically 25 to 35% too narrow, by our tests."], "structure": {"cell": {"a": 6.219, "c": 29.794}, "sites": [["Cs", "6c", 0, 0, 0.2158], ["Cs", "6c", 0, 0, 0.3695], ["Mg", "3a", 0, 0, 0], ["Mg", "6c", 0, 0, 0.091], ["Cd", "3b", 0, 0, 0.5], ["F", "18h", 0.1384, 0.8616, 0.9563], ["F", "18h", 0.158, 0.842, 0.125]], "relaxed_in": "r²SCAN", "starting_structure": "a guess, made by putting other elements into another crystal's structure, and relaxing or resizing it with learned potentials"}, "values": {"gap_slope_with_pressure_meV_per_GPa": 135, "gap_slope_with_log_volume_eV": -7.14, "least_direct_gap_slope_with_log_volume_eV": -8.08, "hydrostatic_bulk_modulus_GPa": 52.9}, "ground_state": {"method": "r²SCAN", "program": "dft", "energy_above_hull_meV_per_atom": 0, "band_gap_eV": 6.38, "magnetic_order": "none"}, "notes_on_the_results": {"notes": ["With 2% less and more volume (steps of 0.02 in ln V), and the shape and atoms relaxed, the pressure changes by +1.11 and −1.01 GPa, which is a bulk modulus of 52.9 GPa. Each 1% of volume changes a by 0.37% and c by 0.26%.", "The r²SCAN gap changes by +140 meV when squeezed and by −145 meV when stretched, so dE/d ln V is −7.14 eV and dE/dP is 135.0 meV per GPa.", "The least direct gap changes by +164 meV when squeezed and by −159 meV when stretched, so its dE/d ln V is −8.08 eV and its dE/dP is 152.8 meV per GPa."]}, "run_times": {"this_property": ["r²SCAN relaxation in a fixed cell, 5 runs (20 atoms, 108 k-points): from 4 s (1 step) to 16 s (5 steps) on 16 vCPUs, summing to 55 s.", "r²SCAN single point with band energies, 3 runs (20 atoms, 32 k-points, bands at 22 k-points): 8 to 10 s each on 4 vCPUs (AMD EPYC), summing to 27 s.", "Together these used 16 vCPU-minutes."]}}